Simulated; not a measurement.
{"property": "core-level binding energies and their shifts (XPS)", "surface": "Ge(100)-(2×1), with one H on each dimer atom", "species": "What this step leaves on the surface.", "step": "Ligand's swap with surface hydrogen, on Ge(100)-(2×1), with one H on each dimer atom: SiMe₃(NMe₂) swaps NMe₂ for the hydrogen of Ge–H", "equation": "Ge–H* + SiMe₃(NMe₂) → Ge–NMe₂* + SiHMe₃", "notation": "A star marks what is bound to the surface. Me is methyl and NMe₂ is dimethylamido.", "molecules": ["SiMe₃(NMe₂), (dimethylamino)trimethylsilane (DMATMS)"], "structure_from": "r²SCAN+rVV10 in our DFT code relaxed it, after a search with a learned potential. In that functional the step's energy is +0.35 eV, where a negative one is downhill. That doesn't show that the step occurs, and the product may have lower forms.", "series": ["Core levels after a step on several surfaces: SiMe₃(NMe₂) swaps NMe₂ for the hydrogen of X–H, changing the surface", "Core levels after a step on Ge(100)-(2×1), with one H on each dimer atom: a precursor of Si swaps NMe₂ for the hydrogen of Ge–H, changing the rest of the precursor"], "slab": "The slab was cut from the bulk crystal, with 7 atomic layers and an H-capped back. The lowest 2 layers and their H are held. Here its cell has 56 Ge, 29 H, 2 C and N in all, on 1.28 nm², which makes 0.78 of the added species per nm².", "definition": "A binding energy is the energy that takes one electron out of that atom's core shell, with the other electrons relaxed and the nuclei held, as in the main line of an X-ray photoelectron spectrum (XPS). It counts from the clean face's vacuum level, with the substrate's own lines held where they are on the clean face, as spectra are aligned in practice. A measured spectrum counts from the sample's Fermi level, and so lies several eV lower, so it's the distances between the lines here, the substrate's included, that compare with one. A shift is this line less the other, so that a positive one is a higher binding energy. Its initial-state part is the change in the depth of the shell's Kohn–Sham level without a hole, and its final-state part is the rest, which is negative where the hole is better screened. Satellites, multiplets and vibrations are left out.", "method": "Plane-wave PAW DFT in VASP 6.6.1, in r²SCAN, HSE06 and PBEsol, all on that one structure, with a cutoff of 450 eV, real-space projectors, Gaussian smearing of 0.05 eV, a shifted 2×2 mesh, and the Coulomb kernel cut off across the vacuum. The PAW files are Ge_d, H, C and N_GW. Each energy is the difference of two self-consistent total energies, with and without the hole (ΔSCF). The hole is spherical and has no spin, and the rest of the core is frozen. The runs have no spin. The electron leaves the slab. Our own classical correction turns the thin slab, with a hole in every cell, into a thick solid with one hole. It treats the hole as a charge in a layered dielectric (after Komsa and Pasquarello, Phys. Rev. Lett. 110, 095505, 2013), whose permittivity is the slab's own answer to a field in r²SCAN. With a hole the bands' fillings are held, with few or no empty bands, so VASP's warnings of too few bands and of their order are expected. The energy is minimised until a step gains under 3 meV, or for at most 16 steps (twice, if those still gain over 30), in PBEsol from the ground state's orbitals, and then in each other functional from the last one's. That aims at the state which grows out of the ground state, though where the hole pulls an empty level down, electrons can drift into it. Ge's 3d shell is in the valence, so a hole in its 3p shell stands in for one in 3d. HSE06 took one point of that mesh, plus r²SCAN's change from there to the whole mesh. Charges are Bader's, from critic2, and count the hole's own. They're only a rough guide to a shift, since a hole makes its atom's basin swell, and the border between two atoms of one element moves easily. So a species' gain of Bader electrons overstates what the hole draws from the slab, most of all where its atom is bonded to the surface. A bond here is a distance within about 0.4 Å of the sum of two covalent radii.", "scale": "The calculation gives only differences, so each functional is made to match one measured line of each element, which no shift depends on: N 1s at 405.52 eV in NH3 gas (as given by Jana and Herbert, 2023); C 1s at 290.84 eV in CH4 gas (as given by Wang and Chong, 2025); Ge 3d5/2 at 36.85 eV in GeH4 gas (our estimate from the unresolved doublet's 36.9 eV in Perry and Jolly, 1973, on a later calibration).", "known_errors": "Our lab check was on bare and ended faces of Si, Ge, diamond and SiC, small organic molecules on Si and Ge, and bare III–V faces. r²SCAN missed 31 measured shifts between two lines of one element in one sample by 0.12 eV on average, or 25% of their mean size (HSE06 by 0.12 eV and PBEsol by 0.14 eV), and by 0.6 at most, and had the right sign in 24 of the 25 of 0.2 eV or more. It missed 6 distances between lines of unlike elements by 0.17 eV on average, or 0.06% (HSE06 by 0.16 eV and PBEsol by 0.24 eV), and by 0.3 at most. In a change of those from one species or surface to another it missed by 0.23 eV, or 25% of the changes' mean size. That met our own marks. On the molecules by which we chose the PAW files, r²SCAN's shifts differed on average from those of all-electron PySCF, whose whole core relaxes, by 0.04 eV for N (1%; 8 molecules; 0.02 eV in the final-state part alone), 0.05 eV for C (1%; 10 molecules; 0.03 eV in the final-state part alone) and 0.04 eV for Ge (1%; 5 molecules; 0.10 eV in the final-state part alone). In tests on a few insulators and semiconductors, a line moved by 0.03 eV on average and 0.16 at most with the holes twice as far apart, at the same coverage (21 holes, in PBEsol); by 0.03 eV on average and 0.10 at most with a thicker slab (9 holes, in PBEsol); by 0.01 eV on average and 0.08 at most with a finer k-mesh (15 holes, in PBEsol); by 0.03 eV on average and 0.13 at most with a cutoff of 600 eV and exact projectors (9 holes, in r²SCAN). No shift of a surface species from a free molecule was checked against measurements, and such a one also has the error of the face's vacuum level. The lines are for this coverage, and include the field of the species in the other cells. In three PBEsol tests outside metals, a quarter of the coverage moved a line by 0.14 to 0.37 eV, or 14 to 27% of the species' change to the vacuum level. A line also depends on its structure: bonds 0.02 Å shorter moved one molecule's Hf 4f by 0.22 eV.", "substrate": {"about": "Its own lines are of a hole on one atom near the clean slab's middle, which is only 4 Å under its outermost atoms, moved by their initial-state shifts to the mean of that element's atoms there.", "binding_energy_eV": {"Ge 3d5/2": {"r²SCAN": 33.66, "HSE06": 33.71, "PBEsol": 33.7}}, "standard_deviation_of_those_atoms'_levels_in_r²SCAN_eV": {"Ge": 0.12}, "electronic_permittivity_in_the_slab's_middle_in_r²SCAN": 13.4, "change_of_the_vacuum_level_from_the_clean_face's_in_r²SCAN_eV": -0.16}, "lines": [{"line": "N 1s", "atom": "N1", "which_is": "N in C2H6N, bonded to 2 C, and to Ge of the surface", "atoms_like_it_with_itself": 1, "bond_lengths_ang": {"C": [1.45, 1.45], "surface Ge": [1.86]}, "height_over_the_clean_face's_outermost_heavy_atom_ang": 1.8, "binding_energy_eV": {"r²SCAN": 402.45, "HSE06": 402.43, "PBEsol": 402.59}, "shifts": [{"from": "free SiMe3(NMe2)'s N bonded to 2 C and Si", "eV": {"r²SCAN": -1.29, "HSE06": -1.33, "PBEsol": -1.3}, "initial-state_part_in_r²SCAN_eV": 0.94, "final-state_part_in_r²SCAN_eV": -2.23}], "in_r²SCAN": {"bader_charge_without_and_with_the_hole_e": [-1.25, -1.19], "species'_gain_of_bader_electrons_with_the_hole": 0.39, "correction_for_the_hole's_images_already_included_eV": 2.52}}, {"line": "C 1s", "atom": "C2", "which_is": "C in C2H6N, bonded to 3 H and N", "atoms_like_it_with_itself": 2, "bond_lengths_ang": {"H": [1.09, 1.1, 1.1], "N": [1.45]}, "height_over_the_clean_face's_outermost_heavy_atom_ang": 2.7, "binding_energy_eV": {"r²SCAN": 289.94, "HSE06": 289.92, "PBEsol": 289.9}, "shifts": [{"from": "free SiMe3(NMe2)'s C bonded to 3 H and N", "eV": {"r²SCAN": -1.22, "HSE06": -1.25, "PBEsol": -1.24}, "initial-state_part_in_r²SCAN_eV": 0.39, "final-state_part_in_r²SCAN_eV": -1.61}], "in_r²SCAN": {"bader_charge_without_and_with_the_hole_e": [0.31, -0.78], "species'_gain_of_bader_electrons_with_the_hole": 0.23, "correction_for_the_hole's_images_already_included_eV": 2.73}}, {"line": "Ge 3d5/2", "atom": "Ge3", "which_is": "surface Ge bonded to 3 Ge, and to N of the species", "atoms_like_it_with_itself": 1, "bond_lengths_ang": {"Ge": [2.45, 2.48, 2.5], "species N": [1.86]}, "height_over_the_clean_face's_outermost_heavy_atom_ang": 0.0, "binding_energy_eV": {"r²SCAN": 33.92, "HSE06": 33.98, "PBEsol": 33.94}, "shifts": [{"from": "the substrate's own line", "eV": {"r²SCAN": 0.27, "HSE06": 0.28, "PBEsol": 0.24}, "initial-state_part_in_r²SCAN_eV": 0.05, "final-state_part_in_r²SCAN_eV": 0.22}], "in_r²SCAN": {"bader_charge_without_and_with_the_hole_e": [0.57, 0.31], "correction_for_the_hole's_images_already_included_eV": 2.25}}], "agreement_of_the_functionals": {"shifts_whose_sign_they_agree_on": 3, "shifts_whose_sign_they_disagree_on": 0, "their_mean_span": "0.04 eV, or 4% of the shifts' mean size"}, "clean_face's_top_atoms'_binding_energies_in_r²SCAN_eV": ["Ge bonded to H and 3 Ge, 0.0 Å deep: 33.81", "Ge bonded to 4 Ge, 1.3 Å deep: 33.65"], "structure": {"about": "In Å, with z along the outward normal. The atoms with lines are numbered, and the rest of the species and the slab's nearest atoms follow.", "cell_ang": [[11.313, 0.0, 0.0], [0.0, 11.313, 0.0], [0.0, 0.0, 23.0]], "atoms": ["N1 0.00 0.00 0.00", "C2 1.05 0.37 0.93", "Ge3 0.54 -0.32 -1.75", "C -1.14 0.89 0.11", "H -1.94 0.59 -0.58", "H -0.88 1.94 -0.12", "H -1.54 0.86 1.13", "H 1.92 -0.27 0.80", "H 0.69 0.24 1.96", "H 1.37 1.42 0.82", "Ge -1.33 -1.24 -3.03", "Ge 1.49 1.60 -2.99", "Ge 2.33 -2.06 -1.76", "H -3.02 3.28 -0.31", "H 3.02 2.98 -0.32", "H 2.71 -2.45 -0.32", "H -2.67 -2.70 -0.32", "Ge -3.37 3.64 -1.76", "Ge 3.37 2.58 -1.76"]}, "run_times": ["the ground state of a slab in VASP, in PBEsol and then r²SCAN, with its answer to a field (88 atoms): 890 s on 16 vCPUs (AMD EPYC).", "the ground state of a slab in VASP, in PBEsol and then r²SCAN and then HSE06 (88 atoms): 3,115 s on 16 vCPUs (AMD EPYC).", "a core hole of a slab in VASP, in PBEsol and then r²SCAN, 3 runs (88 atoms): 415 to 488 s each on 16 vCPUs (AMD EPYC, Intel Xeon).", "a core hole of a slab in VASP, in PBEsol and then r²SCAN and then HSE06, 3 runs (88 atoms): 1,214 to 1,671 s each on 16 vCPUs (AMD EPYC, Intel Xeon)."]}